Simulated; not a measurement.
{"formula": "Ag3Sn2Ge3P6", "space_group": "I-43m", "property": "point defect", "of": {"defect": "Sn vacancy"}, "method": {"name": "r²SCAN supercell at one k-point, searched from several starting structures in PBEsol, corrected for its size, and set against HSE06's band edges", "program": "VASP 6.6.1, with our DFT code for the band edges and the permittivity, and pydefect 0.10.1 for the correction", "known_error": "This sort of defect wasn't checked systematically, but donors' levels deeper than 0.1 eV were 0.4 eV from measured ones on average, and anion vacancies' 0.6 eV; formation energies were 0.5 eV off for Schottky and Frenkel pairs, nearly all in halides, and a like calculation of neutral oxygen vacancies was 0.8 eV off."}, "notes": ["Two or more of the vacancy's holes can bond the anions around it in many ways, and the search began from few of those. In our tests on cations' vacancies a wider one lowered some states by over 1 eV, and changed the stable charges of 25 of 38, mostly by adding a positive one low in the gap. So at the charges that hold that many holes the energy may be too high, and a stable charge or a level may be missing or wrong."], "caution": "Some of these results are doubtful; see the notes after them.", "structure": {"cell": {"a": 10.541}, "sites": [["Ag", "12e", 0.1941, 0, 0], ["Sn", "8c", 0.2064, 0.2064, 0.2064], ["Ge", "12d", 0.25, 0.5, 0], ["P", "24g", 0.1253, 0.1253, 0.6341]], "relaxed_in": "r²SCAN", "starting_structure": "a measured one from the Crystallography Open Database"}, "values": {"host_band_gap_eV": 0.5, "stable_charges": [0, -1, -2], "further_charges_may_be_stable": true, "transition_levels": [{"charges": "0/-1", "above_valence_band_eV": 0.02, "below_conduction_band_eV": 0.48, "kind": "shallow acceptor"}, {"charges": "-1/-2", "above_valence_band_eV": 0.09, "below_conduction_band_eV": 0.41, "kind": "shallow acceptor"}], "formation_energy_with_fermi_level_at_valence_band_top_eV": {"0": 1.18, "-1": 1.21, "-2": 1.3}, "formation_energy_with_fermi_level_in_mid_gap_eV": 0.8, "growth_for_these_energies": {"favours_the_defect": "most", "chemical_potentials_from_elements_at_0_K_eV": {"Sn": -0.13}, "in_equilibrium_with": ["elemental Ag", "solid Ag₃SnP₇ from the Materials Project", "solid Ag₃Ge₅P₆ from the Materials Project"]}, "opposite_growth": {"chemical_potentials_from_elements_at_0_K_eV": {"Sn": 0.0}, "in_equilibrium_with": ["elemental Sn"], "adds_to_formation_energy_eV": 0.13}}, "ground_state": {"method": "r²SCAN", "program": "our DFT code", "energy_above_hull_meV_per_atom": 0, "magnetic_order": "none"}, "notes_on_the_results": {"notes": ["Charges from +2 to −2 were calculated, in a supercell of 56 atoms whose images lie 10.5 Å apart. There, at one mean-value k-point, away from Γ, VASP relaxed nine defect structures with PBEsol, and then, with r²SCAN, the best at each charge that the defect held. A relaxation stops, often at its first step in the second functional, once it is predicted to gain under 4 meV more in the first or 8 meV in the second, and that gain is counted. One that runs out of steps may have up to 50 meV left. The size correction (after Kumagai and Oba) uses a static permittivity of 19.5, from our DFT code's perturbation theory with r²SCAN. That functional gives this crystal a direct gap of only 0.35 eV, so the permittivity is a rough one, from a coarse k-mesh that avoids the points of high symmetry.", "Aligned by the mean electrostatic potential, HSE06's valence-band top lies 0.08 eV below r²SCAN's, and its conduction-band bottom 0.09 eV above r²SCAN's, whose gap is 0.33 eV with the supercell's settings. These values leave out spin–orbit coupling, which hardly changes the ground state's gap. Unless it is said below, a deep level stays put while those edges move, so its depth changes by that edge's shift.", "The level (0/−1) is shallow: no deeper state of its hole was found by a search that began in PBEsol, and a hydrogen-like model with a calculated band mass of 0.64 free-electron masses binds it by roughly 0.023 eV. The level (−1/−2) is shallow: no deeper state of its hole was found by a search that began in PBEsol, and a hydrogen-like model with a calculated band mass of 0.64 free-electron masses binds it by roughly 0.092 eV.", "At a charge of −2, its 3 nearest P (at first 2.62 Å away) move about 0.15 Å inwards, and its 3 nearest Ag (at first 3.08 Å away) move about 0.05 Å outwards.", "The remaining notes are on the crystal's structure and ground state.", "The ground state's band edges weren't searched for again with spin–orbit coupling, so its gap with that may be too wide.", "In r²SCAN, a gap as narrow as this crystal's is often half the real one, or less."]}, "run_times": {"this_property": ["Our DFT code, r²SCAN single point (28 atoms, 3×3×3 k-mesh): 25 s on 4 vCPUs (AMD EPYC).", "Our DFT code, HSE06 single point with band energies (28 atoms, 3×3×3 k-mesh, bands at 4 k-points): 2.5 min on 32 vCPUs (AMD EPYC).", "Our DFT code, r²SCAN single point with band energies (28 atoms, 32 k-points, bands at 4 k-points): 43 s on 4 vCPUs (AMD EPYC).", "Our DFT code, r²SCAN DFPT permittivity and Born charges with their ground state (28 atoms, 3×3×3 k-mesh): 13 min on 16 vCPUs (AMD EPYC).", "Our DFT code, r²SCAN DFPT Γ-point phonons with their ground state (28 atoms, 3×3×3 k-mesh): 43 min on 16 vCPUs (AMD EPYC).", "pydefect, finite-size charge corrections, 8 runs: 2 s each on 4 vCPUs (Intel Xeon), summing to 16 s.", "Its runs, timed or not, include those on the perfect crystal, and any on an element, but not those behind its hull of competing phases."]}}